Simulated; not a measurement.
{"formula": "CaPtAl11", "space_group": "C2/m", "property": "Bader charges", "method": {"name": "r²SCAN, with Bader's analysis of the density", "program": "our DFT code", "known_error": "In our tests on over 100 crystals, our DFT code's and VASP's mean charges of an element differed by 0.01 e in the median, and by about 0.3 e at most, in perchlorates, where our DFT code's match a calculation with all the electrons."}, "notes": ["Sites are numbered by element in the order of the structure's list, and are given only where an element's atoms differ by 0.05 e or more.", "A Bader charge is not an oxidation state: in a salt it's usually smaller, and in an alloy it also counts how the atoms share the space.", "Our own script averages the atoms' charges, and gives any maximum of the density on a bond between two like atoms of a non-metal or metalloid to those atoms.", "Electrons between the atoms, as in an electride, count as an atom's unless the density has a maximum there.", "The values leave out spin–orbit coupling."], "structure": {"cell": {"a": 5.202, "b": 12.762, "c": 7.155, "beta": 110.27}, "sites": [["Ca", "2a", 0, 0, 0], ["Pt", "2d", 0, 0.5, 0.5], ["Al", "2c", 0, 0, 0.5], ["Al", "4e", 0.25, 0.25, 0], ["Al", "8j", 0.1095, 0.3905, 0.2253], ["Al", "8j", 0.1727, 0.1767, 0.3555]], "relaxed_in": "r²SCAN", "starting_structure": "a calculated one from the Alexandria database"}, "values": {"mean_charges_e": {"Ca": 1.34, "Pt": -4.03, "Al": 0.24}, "charges_of_unlike_sites_e": {"Al1": 0.71, "Al2": -0.12, "Al3": 0.18, "Al4": 0.37}, "mean_basin_volumes_Å3": {"Ca": 14.0, "Pt": 35.0, "Al": 15.8}}, "ground_state": {"method": "r²SCAN", "program": "our DFT code", "energy_above_hull_meV_per_atom": 88, "magnetic_order": "none"}, "run_times": {"this_property": ["Our DFT code, r²SCAN single point with Bader charges (13 atoms, 450 k-points): 23 s on 16 vCPUs (AMD EPYC)."]}}